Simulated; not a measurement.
{"formula": "MgIr3Al2", "space_group": "P4/mmm", "property": "electric field gradients and quadrupole couplings", "method": {"name": "r²SCAN", "program": "dft", "known_error": "These runs use's own PAW data, which differ from the ground state's."}, "notes": ["The gradients are for atoms at rest. Vzz is the tensor's principal value of largest size. A coupling is the size of eQVzz/h, for the isotope's tabulated quadrupole moment Q (Stone, IAEA, INDC(NDS)-0833, 2021). A site's number counts its element's sites in the structure's order.", "Spin–orbit coupling is left out, which can move the gradients at and beside Ir. In our tests it moved some heavy elements' by next to nothing, and Bi's in Bi₂Se₃ by over half."], "caution": "Some of these results are doubtful; see the notes after them.", "values": {"sites": {"Mg": {"Vzz_1e21_V_per_m2": 0.27, "asymmetry": 0.0, "isotope": "25Mg", "quadrupole_coupling_size_MHz": 1.28, "highest_NQR_line_MHz": 0.384}, "Ir1": {"Vzz_1e21_V_per_m2": -6.64, "asymmetry": 0.0, "Vzz_axis": "along c (towards a neighbouring Ir)", "isotope": "191Ir", "quadrupole_coupling_size_MHz": 131, "highest_NQR_line_MHz": 65.6}, "Ir2": {"Vzz_1e21_V_per_m2": 5.99, "asymmetry": 0.0, "Vzz_axis": "along c", "isotope": "191Ir", "quadrupole_coupling_size_MHz": 118, "highest_NQR_line_MHz": 59.1}, "Al": {"Vzz_1e21_V_per_m2": -0.15, "asymmetry": 0.0, "isotope": "27Al", "quadrupole_coupling_size_MHz": 0.531, "highest_NQR_line_MHz": 0.159}}}, "structure": {"cell": {"a": 3.008, "c": 9.144}, "sites": [["Mg", "1a", 0, 0, 0], ["Ir", "1d", 0.5, 0.5, 0.5], ["Ir", "2h", 0.5, 0.5, 0.1789], ["Al", "2g", 0, 0, 0.3323]], "relaxed_in": "r²SCAN", "starting_structure": "a calculated one from the Alexandria database"}, "ground_state": {"method": "r²SCAN", "program": "dft", "energy_above_hull_meV_per_atom": 5, "magnetic_order": "none"}, "notes_on_the_results": {"notes": ["By Löwdin's projections in the DFT code, Ir1's d orbitals hold 8.18 electrons, and dxy + dx²−y² − (dxz + dyz)/2 − dz² is −0.02, with z along the axis of Vzz; Ir2's d orbitals hold 8.37 electrons, and dxy + dx²−y² − (dxz + dyz)/2 − dz² is −0.02, with z along the axis of Vzz. These counts move charge from anions to cations, so they compare only between sites with like neighbours, and to about 0.03 electron. A positive imbalance makes Vzz more positive, but uneven p orbitals, which aren't counted, often outweigh it.", "The gradient at Ir1 and Ir2 is less sure than the known error says.", "At Mg and Al, a coarser mesh of k-points may change the gradient by up to a quarter, or by 0.04 × 10²¹ V/m² where it is small.", "The remaining notes are on the crystal's structure and ground state.", "The crystal lies 5 meV per atom above another structure of this formula, one built by analogy with a form of Sc₂MgIr₃, in space group Cmmm."]}, "run_times": {"this_property": ["r²SCAN single point with electric field gradients (6 atoms, 4,704 k-points): 70 s on 4 vCPUs (Intel Xeon).", "r²SCAN single point with electric field gradients on a coarser k-mesh as a check (6 atoms, 2,250 k-points): 14 s on 4 vCPUs (Intel Xeon).", "r²SCAN single point (6 atoms, 1,024 k-points): 11 s on 4 vCPUs (AMD EPYC).", "Together these used 6.3 vCPU-minutes."]}}